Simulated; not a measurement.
{"formula": "Ca5(PO4)3F", "space_group": "P6_3/m", "property": "relaxed structure and ground state", "method": {"name": "PBE0", "program": "dft", "in_general": "The crystal is relaxed with density functional theory in a plane-wave PAW code, using PBE0, a hybrid functional with a quarter of exact exchange, with spin. DFT starts from a learned potential's guess (PET-MAD or PET-OMat) where that lies near the starting structure, and from the starting structure too where the guess goes far. A few collinear magnetic orders are tried wherever a moment survives, and the relaxation keeps the starting symmetry unless such an order lowers it. All this is at 0 K, for perfectly ordered crystals, without zero-point energy, spin–orbit coupling, a Hubbard U or long-range dispersion forces. Here r²SCAN relaxes each crystal first and searches its magnetic orders. PBE0 then relaxes it again on a coarser k-mesh, and its energy is corrected to the usual mesh by the change that r²SCAN shows between the two. In HSE06, where we tested it, that leaves an error of about 2 meV per atom in an insulator, and up to 20 in a metal. Where both functionals give a crystal no moments and a gap of over 0.15 eV, and r²SCAN shows that the coarser mesh displaces its structure, that is corrected in the same way."}, "values": {"volume_Å3_per_atom": 12.54, "density_g_per_cm3": 3.18, "formation_energy_eV_per_atom": -3.135, "band_gap_eV": 8.19, "least_direct_gap_eV": 8.23, "magnetic_order": "none"}, "structure": {"cell": {"a": 9.411, "c": 6.866}, "sites": [["Ca", "4f", "1/3", "2/3", 0.0014], ["Ca", "6h", 0.0021, 0.2465, 0.25], ["P", "6h", 0.3987, 0.3692, 0.25], ["O", "6h", 0.1566, 0.6708, 0.25], ["O", "6h", 0.5345, 0.1226, 0.25], ["O", "12i", 0.084, 0.3412, 0.57], ["F", "2a", 0, 0, 0.25]], "relaxed_in": "PBE0", "starting_structure": "a measured one from the Crystallography Open Database", "before_relaxation": {"space_group": "P6_3/m", "cell": {"a": 9.372, "c": 6.883}, "sites": [["Ca", "4f", "1/3", "2/3", 0.0011], ["Ca", "6h", 0.0071, 0.249, 0.25], ["P", "6h", 0.3984, 0.369, 0.25], ["O", "6h", 0.1575, 0.6731, 0.25], ["O", "6h", 0.5335, 0.1211, 0.25], ["O", "12i", 0.084, 0.3411, 0.5708], ["F", "2a", 0, 0, 0.25]]}}, "measured": ["Measured at an unlisted temperature: a = 9.372 Å and c = 6.883 Å (source paper unknown; COD 2104755). The relaxed volume is 0.6% larger. In the measured cell, the relaxed fractional coordinates put every atom within 0.05 Å of its measured place."], "notes_on_the_results": {"notes": ["Relaxed Ca₅(PO₄)₃F: space group P6_3/m, 42 atoms in the primitive cell, 12.54 Å³ per atom, 3.18 g/cm³", "Neighbours: Ca1 has 9 O (3 at 2.40, 3 at 2.45 and 3 at 2.82 Å). Ca2 has 1 F at 2.31 Å and 6 O at 2.35 to 2.76 Å [distorted CaFO₆ pentagonal bipyramid]. P has 4 O (1 at 1.53 and 3 at 1.54 Å). O1 and O3 have 1 P at 1.53 to 1.54 Å and 3 Ca (2 at 2.35 to 2.47 and 1 at 2.76 to 2.82 Å). O2 has 1 P at 1.54 Å and 3 Ca (1 at 2.37 and 2 at 2.45 Å). F has 3 Ca at 2.31 Å. The shortest Ca–P distance is 3.04 Å and Ca–Ca 3.41 Å.", "Formation energy: −3.135 eV per atom, from fcc Ca (space group Fm-3m), black P (space group Cmce; measured enthalpies start from red P or else from white P, which lies higher), O₂ molecules and F₂ molecules.", "Magnetism: no moments.", "r²SCAN had relaxed the crystal to 12.42 Å³ per atom.", "Band gap (PBE0): 8.19 eV, indirect, from a point near k = (0.16, 0.16, 0) to Γ. At their nearest, the two edges' k-points lie 0.22 Å⁻¹ apart. The least direct gap is 8.23 eV, at Γ. On this structure r²SCAN's gap is 6.37 eV, and its least direct gap is 6.41 eV. Here k is in the reciprocal axes of the conventional cell."]}, "run_times": {"this_calculation": ["The learned potential PET-MAD, first guess at the structure, which DFT may not use (42 atoms): 18 s on 4 vCPUs (Intel Xeon).", "r²SCAN single point, 3 runs (42 atoms): from 7 s to 11 s (both of those: 96 k-points) on 16 vCPUs (AMD EPYC), summing to 29 s.", "r²SCAN single point (42 atoms, 12 k-points): 10 s on 4 vCPUs (Intel Xeon).", "r²SCAN relaxation (42 atoms, 36 k-points, 5 steps): 12 s on 16 vCPUs (AMD EPYC).", "PBE0 relaxation (42 atoms, 12 k-points, 6 steps): 73 s on 16 vCPUs (AMD EPYC).", "r²SCAN single point with band energies, 2 runs (42 atoms, 36 k-points): 17 s (bands at 49 k-points) and 52 s (bands at 17 k-points) on 16 vCPUs.", "PBE0 single point with band energies (42 atoms, 12 k-points, bands at 1 k-point): 48 s on 16 vCPUs (Intel Xeon).", "Together these used 63 vCPU-minutes."]}}